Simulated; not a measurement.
{"material": "amorphous Si₄₉Al₂₆Ba₂₅ oxide", "nominal_atomic_percent": {"Al": 9.92, "Ba": 9.54, "O": 61.83, "Si": 18.7}, "how_its_cells_were_made": "The learned potential PET-MAD-S 1.6 cooled 6 melts of about 101 atoms (starting temperature 4000 to 4300 K) at 88 to 96 K/ps, with its pressure corrected to DFT's, to 45% of their starting temperature, and then to 300 K in a few ps. VASP, in r²SCAN+rVV10 without spin, then relaxed each glass's atoms and volume at 0 K. Springs kept the hot anions from pairing. So fast a quench leaves more disorder than a real glass has, and the composition may really crystallise or unmix.", "cell": "Number 6 of 6. One cell's values scatter about the glass's.", "atoms_in_the_cell": {"Al": 10, "Ba": 10, "O": 63, "Si": 19}, "structure": {"method": "A learned potential's quench, last relaxed in r²SCAN+rVV10 by our DFT code.", "cubic_cell_side_angstrom": 11.533, "positions_angstrom": {"Al": [[7.71, 4.33, 7.76], [7.64, 5.68, 2.29], [3.25, 3.43, 8.12], [2.69, 3.4, 3.98], [2.69, 7.89, 0.23], [5.97, 10.65, 6.06], [0.33, 7.54, 2.15], [1.05, 9.18, 7.84], [10.23, 1.52, 4.73], [9.85, 8.25, 7.55]], "Ba": [[10.64, 5.2, 4.66], [9.56, 7.41, 10.93], [8.81, 3.45, 0.06], [8.85, 0.77, 8.17], [3.09, 7.82, 4.2], [1.54, 1.43, 10.14], [4.82, 4.11, 1.14], [4.3, 6.53, 9.24], [3.31, 11.06, 1.82], [9.72, 10.6, 1.86]], "O": [[9.27, 2.84, 3.98], [6.02, 6.37, 2.12], [0.35, 7.72, 3.94], [6.0, 9.94, 10.29], [4.32, 7.18, 0.33], [6.77, 10.99, 1.08], [4.33, 2.6, 9.2], [5.98, 5.0, 5.06], [6.88, 7.02, 10.27], [4.19, 4.3, 7.01], [0.88, 0.68, 1.06], [1.31, 3.57, 5.15], [6.81, 2.23, 4.58], [5.07, 0.56, 5.73], [7.39, 10.15, 5.16], [10.36, 7.49, 6.03], [7.71, 1.51, 2.19], [6.28, 0.93, 9.75], [9.13, 4.29, 8.79], [1.45, 4.21, 0.03], [5.51, 0.44, 3.22], [6.76, 8.49, 0.86], [5.0, 9.19, 5.84], [10.07, 9.64, 4.55], [4.48, 6.74, 6.29], [8.26, 6.01, 3.89], [11.08, 0.9, 3.33], [10.88, 2.52, 9.43], [1.46, 10.64, 8.88], [1.86, 6.7, 10.72], [6.41, 3.47, 10.64], [6.92, 2.8, 8.12], [6.43, 10.87, 7.76], [7.23, 3.93, 2.5], [9.29, 9.87, 7.05], [11.23, 8.42, 8.56], [8.33, 4.86, 6.19], [8.59, 9.96, 11.06], [8.76, 5.61, 1.01], [11.15, 1.86, 6.17], [11.38, 5.17, 9.75], [4.04, 11.0, 9.07], [8.66, 7.33, 8.33], [6.61, 5.62, 8.1], [7.01, 7.29, 5.71], [9.15, 0.41, 5.47], [2.42, 4.59, 9.21], [3.36, 5.13, 4.59], [1.92, 8.13, 1.75], [11.43, 4.14, 7.31], [10.62, 8.44, 1.44], [2.74, 8.63, 8.34], [6.07, 8.09, 7.99], [4.27, 2.67, 4.22], [0.84, 9.22, 6.07], [0.08, 3.11, 1.97], [2.89, 9.45, 10.91], [1.93, 2.44, 7.53], [4.61, 8.75, 2.39], [2.44, 4.26, 2.4], [2.07, 1.78, 3.17], [5.1, 1.54, 0.98], [0.27, 5.76, 1.96]], "Si": [[8.93, 10.34, 5.54], [5.43, 7.74, 1.44], [11.19, 8.56, 5.14], [7.07, 9.81, 11.5], [7.78, 2.69, 3.38], [7.39, 5.78, 5.24], [6.25, 0.8, 1.78], [0.76, 2.94, 6.53], [5.68, 7.87, 6.43], [7.15, 7.03, 8.73], [5.68, 11.06, 9.17], [1.39, 5.23, 10.28], [5.95, 2.53, 9.44], [4.5, 5.17, 5.71], [1.05, 4.4, 1.63], [10.71, 3.99, 8.78], [2.86, 9.91, 9.35], [5.34, 1.52, 4.49], [0.68, 1.59, 2.38]]}}, "density": {"method": "The volume that VASP's r²SCAN+rVV10 gave after the learned potential's quench.", "known_error": "It was 4% from the measured density (root mean square) in 45 oxide glasses and dense films.", "g_per_cm3": 3.45}, "thermal_conductivity": {"method": "Calculated by the harmonic theory of Allen and Feldman, in r²SCAN+rVV10 without spin, by our plane-wave PAW DFT code. That relaxed the cell's atoms again at its volume, to 0.003 eV/Å, and found its force constants by perturbation theory, at 500 eV and Γ. They were interpolated to 4×4×4 wavevectors, with the long-ranged forces of the Born charges. A mode's diffusivity sums its couplings to the others by the heat flux, and we gave that sum's delta function a Gaussian's standard deviation of 1.3 meV, which is four spacings of the lower half of the modes. The modes have Bose–Einstein statistics, and the structure is frozen at every temperature. Anharmonicity, the long free paths of sound waves, any electrons' heat and a film's interfaces are left out.", "known_error": "It usually reads low, and it failed its check on films. For about 55 bulk oxide glasses at room temperature, it gave a median 0.8 of the measured value, and 0.65 to 1.1 for eight in ten. About a quarter of those were measured as diffusivities, which we multiplied by our own heat capacities. For 19 oxide and nitride films the median was 0.8 too, but that range was 0.5 to 1.6, and it predicted the changes between one laboratory's films no better than assuming none. In–Zn and In–Ga–Zn oxides read 0.45 to 0.75, and no oxide of Hf or Zr could be checked. Other temperatures are nearly unchecked, and the cold values can be much lower still, as Si₃N₄'s was at 100 K.", "at_300_k_w_per_m_k": 0.656, "along_x_y_and_z_at_300_k_w_per_m_k": [0.656, 0.629, 0.685], "by_temperature_w_per_m_k": {"100 K": 0.338, "150 K": 0.46, "200 K": 0.547, "250 K": 0.61, "300 K": 0.656, "400 K": 0.72, "500 K": 0.759, "600 K": 0.784}}, "dielectric_response": {"method": "Perturbation theory in r²SCAN+rVV10 by our DFT code, on a shifted 2×2×2 mesh, with the ions' part from the harmonic modes at Γ. One soft mode can dominate that part in a cell.", "known_error": "These weren't themselves checked against measurements. In 356 oxide cells both constants were a median 2% above those of a method in VASP, whose static constant erred by about 25% against measured oxides. That one was 1.6 to 1.8 times too high for five of nine films with much La or Zr, and only 0.4 to 0.6 of the four highest measured constants, those of Nb₂O₅, SrTa₂O₆, LaLuO₃ and a bismuth borate.", "electronic_dielectric_constant": 2.58, "static_dielectric_constant": 7.73, "mean_born_charges_e": {"Al": 2.68, "Ba": 2.59, "O": -1.75, "Si": 3.04}}, "run_times": ["r²SCAN+rVV10 relaxation, perturbation theory with a field and Allen–Feldman sums in our DFT code (102 atoms): 501 s on 16 vCPUs (AMD EPYC)."]}